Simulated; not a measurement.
{"formula": "PbThF6", "space_group": "P2/c", "property": "refractive index and optical absorption", "method": {"name": "r²SCAN+rVV10 by independent particles, moved to HSE06's gap, without excitons, local fields, phonons or spin–orbit coupling", "program": "dft", "known_error": "In our tests on 54 crystals with direct gaps over 1.2 eV, it missed the refractive index measured below the gap by 3% on average, while Abbe numbers were about a quarter too high, and absorption near the edge was often only half the measured."}, "notes": ["Local fields would lower the index and the absorption most for light polarised perpendicular to its layers. In our tests on four layered semiconductors, that index less the one within the layers was 0.2 to 0.6 too high, so a large birefringence may be half the real one, and a small one many times too small or of the wrong sign. If p, d or f levels of Pb form a band edge, spin–orbit coupling mixes them, which can shrink the spread between polarisations.", "The onsets share the error of HSE06's gap. In our tests on ten halides of Tl or Pb, HSE06 without spin–orbit coupling missed the measured gap by 0.3 eV on average, either way.", "In our tests on five halides of Tl or Pb, HSE06's gap with the coupling was 0.4 to 1.0 eV narrower than the measured one.", "Coordinates of k are in the reciprocal axes of the conventional cell.", "The remaining notes are on the crystal's structure and ground state.", "Without spin–orbit coupling, the gap in r²SCAN+rVV10 of a halide of Tl or Pb is typically about 10% too narrow.", "With spin–orbit coupling a gap in r²SCAN+rVV10 is usually too narrow, so it needn't be nearer the real one than the gap without."], "caution": "Some of these results are doubtful; see the notes after them.", "values": {"refractive_index_at_long_wavelengths": 1.67, "electronic_permittivity": 2.79, "refractive_index_at_589_nm": 1.69, "refractive_index_at_589_nm_by_polarisation": {"along b": 1.68, "at 41° from c": 1.68, "at 10° from a": 1.7}, "birefringence_at_long_wavelengths": 0.024, "birefringence_at_589_nm": 0.025, "abbe_number": 56, "onset_of_direct_absorption_at_1_per_μm_eV": 7.32, "onset_above_band_gap_eV": 0.18, "onset_of_direct_absorption_at_10_per_μm_eV": 7.47, "direct_absorption_at_589_nm_per_μm": 0, "efficiency_of_an_ideal_solar_cell_0.5_μm_thick_by_direct_absorption_percent": 0.0}, "structure": {"cell": {"a": 6.878, "b": 5.253, "c": 8.007, "beta": 120.6}, "sites": [["Pb", "2e", 0, 0.0164, 0.25], ["Th", "2f", 0.5, 0.4716, 0.25], ["F", "4g", 0.181, 0.3266, 0.6968], ["F", "4g", 0.2434, 0.1588, 0.0839], ["F", "4g", 0.3872, 0.2881, 0.4668]], "relaxed_in": "r²SCAN+rVV10", "starting_structure": "a guess, made by putting other elements into another crystal's structure, and relaxing or resizing it with learned potentials"}, "ground_state": {"method": "r²SCAN+rVV10", "program": "dft", "energy_above_hull_meV_per_atom": 46, "magnetic_order": "none"}, "notes_on_the_results": {"notes": ["Every transition is moved up by 1.00 eV, which makes the least direct gap 7.28 eV, as in HSE06. The band gap in HSE06 is 7.14 eV, and without phonons nothing is absorbed between the two.", "The transition across r²SCAN+rVV10's least direct gap, at the zone-boundary point k = (0.5, 0, 0), is allowed: its Kane energy 2|p|²/m is 2.20 eV, as a mean over polarisations. That is summed over the 2 transitions within about 0.03 eV of the lowest.", "Some polarisation reaches 1 per μm at 7.28 eV, and at 7.47 eV all of them do, a spread of 0.18 eV. The first polarisation lies perpendicular to the bc plane and the last along b, 90° apart.", "Up to 14 eV, the mean ε₂, smoothed by 0.1 eV, has peaks of 2.8 at 8.2 eV and 4.5 at 9.4 eV.", "Spin–orbit coupling, which is left out, narrows the least direct gap by 0.67 eV, and may move the onsets by as much.", "The remaining notes are on the crystal's structure and ground state.", "The crystal lies 46 meV per atom above another structure of this formula, one from our own calculations in space group Pc."]}, "run_times": {"this_property": ["HSE06 single point with band energies (16 atoms, 24 k-points, bands at 5 k-points): 15 s on 16 vCPUs (AMD EPYC).", "r²SCAN+rVV10 single point with independent-particle optics (16 atoms, 72 k-points, 36-point k-mesh for the optics, 148 bands, k·p interpolation between the k-points): 90 s on 4 vCPUs (AMD EPYC).", "r²SCAN+rVV10 single point with independent-particle optics (16 atoms, 72 k-points, 1 k-point for the optics, 60 empty bands): 32 s on 4 vCPUs (AMD EPYC).", "Together these used 12 vCPU-minutes."]}}